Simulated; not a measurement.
{"formula": "Mg", "space_group": "P6_3/mmc", "property": "the elastic constants, and the bulk, shear and Young's moduli", "method": {"name": "small strains, starting from the crystal as relaxed in OFR2", "program": "VASP 6.6.1", "run_in": "OFR2", "as_run": ["VASP strained the relaxed crystal, in OFR2."], "in_general": "The cell is strained slightly along each independent direction, its atoms are relaxed, and the elastic constants are read from the stresses, in the ground state's own method and magnetic order. The moduli are Hill's means for a dense polycrystal at 0 K. They say how a perfect crystal gives at first, and nothing of when it yields or breaks. Our DFT code, VASP or ABINIT gives the forces and stresses, and our own scripts fit the constants to them. Outside our DFT code they also relax the atoms, and they correct VASP's stress for its cutoff."}, "notes": ["VASP strained the relaxed crystal, in OFR2."], "values": {"bulk_modulus_in_GPa": 41, "shear_modulus_in_GPa": 22, "Young's_modulus_in_GPa": 57}, "structure": {"cell": {"a": 3.142, "c": 5.15}, "sites": [["Mg", "2c", "1/3", "2/3", 0.25]], "relaxed_in": "OFR2", "starting_structure": "a measured one from the Crystallography Open Database"}, "notes_on_the_results": {"notes": ["Elastic constants in GPa (atoms relaxed under strains of about 2%, x along a and y in the plane of a and b): C₁₁ = 72.6, C₁₂ = 32.3, C₁₃ = 21.3, C₃₃ = 76.0, C₄₄ = 22.1.", "A polycrystal, by Hill's mean: bulk modulus 41.2 GPa, shear modulus 22.4 GPa, Young's modulus 57.0 GPa, Poisson's ratio 0.27."]}, "run_times": {"this_calculation": ["The learned potential PET-OMat, finite-difference Hessian to precondition DFT's relaxation, 4 runs (2 atoms): 1 to 10 s each on 4 vCPUs (Intel Xeon), summing to 22 s.", "VASP, OFR2 relaxation in a fixed cell for the elastic constants, 2 runs (2 atoms, 10,816 k-points, 1 step): 43 to 48 s each on 16 vCPUs.", "VASP, OFR2 relaxation in a fixed cell for the elastic constants, 2 runs (2 atoms, 10,816 k-points): 2.8 min (2 steps) and 2.9 min (3 steps) on 32 vCPUs (AMD EPYC).", "Together these used 3.5 vCPU-hours."]}}